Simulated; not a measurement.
{"formula": "Lu2Ti2O7", "space_group": "P2_1", "property": "piezoelectric response", "method": {"name": "r²SCAN, from the Berry phases and stresses of strained cells, the Born charges and the vibrations at Γ, at 0 K", "program": "dft", "known_error": "In our tests of r²SCAN on three crystals like wurtzite, d₃₃ was 2 to 20% from the measured one, and a soft crystal's coefficients, or those whose electrons' and atoms' parts largely cancel, can be much further off."}, "notes": ["The coefficients are the independent ones of one domain, in Voigt's notation, with x along a and y in the plane of a and b. e is for a held strain, and d for a free crystal. Both change sign in the inverted crystal.", "The remaining notes are on the crystal's structure and ground state.", "In a wide-gap oxide of Ti, V, Nb, Ta, Mo or W, the gap in r²SCAN is typically 0 to 15% below the measured edge of absorption, by our tests."], "structure": {"cell": {"a": 7.392, "b": 5.227, "c": 13.035, "beta": 98.32}, "sites": [["Lu", "2a", 0.14, 0, 0.0604], ["Lu", "2a", 0.2359, 0.582, 0.4285], ["Lu", "2a", 0.2862, 0.1123, 0.636], ["Lu", "2a", 0.3568, 0.5786, 0.8876], ["Ti", "2a", 0.0293, 0.5888, 0.6227], ["Ti", "2a", 0.0708, 0.0749, 0.821], ["Ti", "2a", 0.4087, 0.5637, 0.1715], ["Ti", "2a", 0.4681, 0.0887, 0.3721], ["O", "2a", 0.0032, 0.9277, 0.6781], ["O", "2a", 0.0645, 0.3115, 0.5257], ["O", "2a", 0.0718, 0.7919, 0.9088], ["O", "2a", 0.1311, 0.4041, 0.7338], ["O", "2a", 0.1455, 0.2918, 0.932], ["O", "2a", 0.171, 0.6936, 0.1805], ["O", "2a", 0.221, 0.9949, 0.3815], ["O", "2a", 0.2725, 0.7125, 0.5907], ["O", "2a", 0.3263, 0.9697, 0.8038], ["O", "2a", 0.3618, 0.2553, 0.1189], ["O", "2a", 0.4153, 0.7675, 0.0505], ["O", "2a", 0.4177, 0.4299, 0.3234], ["O", "2a", 0.4501, 0.3154, 0.5282], ["O", "2a", 0.4834, 0.4018, 0.7377]], "relaxed_in": "r²SCAN", "starting_structure": "a guess, made by putting other elements into another crystal's structure, and relaxing or resizing it with learned potentials"}, "values": {"largest_longitudinal_e_C_per_m2": 1.26, "largest_longitudinal_d_pC_per_N": 4.4, "largest_shear_d_pC_per_N": 4.6, "size_of_hydrostatic_d_pC_per_N": 3.3, "largest_longitudinal_g_mV_m_per_N": 16.3, "largest_thickness_coupling_k2_percent": 1.8, "largest_shear_thickness_coupling_k2_percent": 0.8, "largest_clamped_film_e31f_C_per_m2": 0.47, "largest_harvesting_figure_GPa": 0.81, "e_C_per_m2": {"e14": 0.05, "e16": -0.14, "e21": -0.07, "e22": -1.26, "e23": -0.44, "e25": 0.04, "e34": -0.16, "e36": 0.21}, "d_pC_per_N": {"d14": 0.7, "d16": -1.3, "d21": 1.8, "d22": -4.4, "d23": -0.7, "d25": 0.4, "d34": -2.3, "d36": 1.9}, "elastic_constants_GPa": {"C11": 344, "C12": 137, "C13": 122, "C22": 324, "C23": 109, "C33": 261, "C44": 68.6, "C55": 91.5, "C66": 106, "C15": -0.6, "C25": 0.6, "C35": -1.1, "C46": -0.6}}, "ground_state": {"method": "r²SCAN", "program": "dft", "energy_above_hull_meV_per_atom": 0, "magnetic_order": "none"}, "notes_on_the_results": {"notes": ["The longitudinal e is largest in size along b, at −1.26 C/m². Of that, −0.18 comes from the electrons with the atoms held, and −1.08 from the atoms' shifts.", "A plate's most nearly longitudinal thickness vibration has a coupling k² of up to 1.8%, with the plate's normal along b. Along it, the static permittivity with the cell held is 30.0, and the stiffness against stretching is 324 GPa. A shear thickness vibration's k² is up to 0.8%, with the normal along (x, y, z) = (0.56, 0.81, 0.17). Its motion is along (x, y, z) = (0.80, −0.60, 0.06), with an e of 0.46 C/m² in size and a stiffness at zero field of 98.8 GPa. The static permittivity along that normal is 30.8.", "In a film that its substrate holds in the plane, the transverse coefficient e₃₁,f, which is the charge on its faces for a stretch in the plane, is up to 0.47 C/m² in size, with the film's normal along b. With that normal, e₃₁,f is +0.47 C/m² for a stretch along (x, y, z) = (1.00, 0.00, 0.08), against −0.02 for one across that. Of the +0.47, +0.04 comes from the electrons with the atoms held, and +0.43 from the atoms' shifts, to which the vibration at 63 cm⁻¹ (82% Lu, by kinetic energy) gives +0.33. The harvesting figure e₃₁,f²/ε is up to 0.81 GPa, with the normal along b, where the film's relative permittivity is 30.6.", "In size, the largest longitudinal d is 4.4 pC/N, along b. The largest voltage coefficient g of a plate with electrodes on its faces, which is d over the free crystal's permittivity, both along its normal, is 16.3 mV m/N, along b. The largest shear coefficient of any cut is 4.6 pC/N in size, with the field along (x, y, z) = (0.59, 0.80, 0.10), and the shear in a plane that contains the field. The hydrostatic coefficient, which is the polarisation that an equal pressure on all sides gives, is 3.3 pC/N in size. For a field along the polar axis, in whichever sense gives the larger result, the least of the three principal strain coefficients is −1.8 pC/N."]}, "run_times": {"this_property": ["r²SCAN DFPT Γ-point phonons, permittivity and Born charges with their ground state (44 atoms, 18 k-points, further k-points of its own for the field's response): 3.2 min on 16 vCPUs (AMD EPYC).", "r²SCAN single point with Berry-phase polarisation, 9 runs (44 atoms, 40 k-points): 16 to 49 s each on 16 vCPUs, summing to 3.3 min.", "Together these used 1.7 vCPU-hours."]}}